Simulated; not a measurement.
{"material": "amorphous Ti₀.₆Hf₀.₄O₁.₄₅N₀.₃₆ on 4H-SiC", "family": "amorphous insulators on GaN and silicon carbide", "design": {"channel": "4H-SiC", "host": "Ti", "guest": "Hf", "share": 0.4, "nitrogen": 0.2}, "what": "one cell of amorphous Ti₀.₆Hf₀.₄O₁.₄₅N₀.₃₆", "formula": "Hf15Ti22N14O53", "method": "Quenched from the melt with the learned potential PET-MAD, which also gave the vibrations, and relaxed with its cell in r²SCAN (our DFT code). The gap with vibrations is from one snapshot, so its difference from the gap at rest is noisy. A gap is at Γ. It passes over one filled level for every 20 anions, and up to as many empty ones that are spread over fewer than ten atoms. The optical permittivity is from r²SCAN in VASP.", "check_against_measurements": {"summary": "Barriers for holes were compared with 18 photoemission values from three groups, mostly of simple oxides on GaN. A change of insulator within one group's values was 0.63 eV off, against 1.03 eV for predicting no change, but among the metal oxides alone it was hardly better than predicting no change. Barriers for electrons failed the same check (1.6 eV off, no better than no change), and oxynitrides, the interface's own dipole and the other properties are unchecked.", "properties": {"barrier for holes": {"bar": "missed, with an error in a change of 0.63 eV, where 0.5 was allowed and predicting no change gives 1.03", "least_change_taken_as_resolved": "0.65 eV"}}, "failed": {"barrier for electrons": "an error in a change of 1.63 eV, against a bar of 0.50 and 1.60 for predicting no change"}}, "known_limit": "Against 12 measured cases on GaN and SiC, ten of this method's conduction edges were within about 0.8 eV, as often high as low. MgO's was about 3 eV too low, and that of an oxide of Al and Ti 1.5 eV too high. So a change in the barrier for electrons between insulators was no better than predicting none.", "caveats": ["By our own rule, a cell is partly crystallised if its cations' strongest Bragg peak is over half a perfect crystal's. Glassy ones have 0.15 to 0.4 of it, and some lie between.", "The hybrid's gaps of these glasses can miss those of real films by about 2 eV either way. Silica's is 9.9 eV against a measured 8.9 (Afanas'ev and Stesmans, 2000), and MgO's barriers on GaN are 2.3 eV for holes and 0.1 for electrons, against a measured 1.2 and 2.8 (Supardan and colleagues, 2019)."], "quench_ps": 14.7, "partly_crystallised": false, "density_g_cm3": 6.536, "optical_permittivity_zz": 5.9, "gap_ev": {"r2scan": 2.913, "hse06": 3.921, "dielectric_dependent_pbe0": 3.992, "dielectric_dependent_pbe0_with_vibrations": 3.619}, "cations": {"Hf": {"anions_around": 6.667, "median_bond_angstrom": 2.141}, "Ti": {"anions_around": 5.773, "median_bond_angstrom": 1.962}}, "largest_force_left_ev_angstrom": 0.05, "structure_from_learned_potential": {"lattice_angstrom": [[10.69, 0.0, 0.0], [0.0, 10.69, 0.0], [0.0, 0.0, 10.69]], "sites_fractional": [["Hf", 0.47, 0.8056, 0.6453], ["Hf", 0.9816, 0.2603, 0.0434], ["O", 0.2903, 0.486, 0.2954], ["O", 0.7616, 0.1063, 0.7716], ["O", 0.5213, 0.153, 0.9165], ["O", 0.7203, 0.7151, 0.0253], ["N", 0.7845, 0.1972, 0.0558], ["Ti", 0.9713, 0.841, 0.273], ["O", 0.4077, 0.6359, 0.5666], ["Ti", 0.6899, 0.1957, 0.903], ["Hf", 0.6004, 0.519, 0.8691], ["O", 0.1645, 0.2585, 0.5849], ["Ti", 0.34, 0.5005, 0.6524], ["Ti", 0.3621, 0.7192, 0.9619], ["Hf", 0.3917, 0.0914, 0.7881], ["Hf", 0.1026, 0.2387, 0.7651], ["O", 0.0717, 0.4829, 0.1822], ["O", 0.6544, 0.7705, 0.5595], ["O", 0.0821, 0.2304, 0.3617], ["N", 0.3568, 0.7122, 0.2699], ["O", 0.4805, 0.1488, 0.6355], ["Hf", 0.0891, 0.0925, 0.5152], ["Ti", 0.2256, 0.1136, 0.2601], ["O", 0.4913, 0.6065, 0.0109], ["Ti", 0.5851, 0.371, 0.4591], ["O", 0.1214, 0.147, 0.1111], ["N", 0.3359, 0.008, 0.1916], ["Ti", 0.5899, 0.8781, 0.3782], ["O", 0.1237, 0.9344, 0.2341], ["O", 0.7079, 0.2995, 0.3404], ["O", 0.1943, 0.4829, 0.756], ["O", 0.2842, 0.2412, 0.812], ["O", 0.5815, 0.7005, 0.7957], ["O", 0.3323, 0.9431, 0.6857], ["Ti", 0.2935, 0.4157, 0.9088], ["O", 0.9034, 0.3938, 0.4791], ["Ti", 0.4306, 0.3375, 0.1973], ["Ti", 0.8859, 0.7846, 0.0064], ["O", 0.902, 0.3215, 0.2091], ["O", 0.6743, 0.9926, 0.9939], ["N", 0.105, 0.7161, 0.3338], ["N", 0.6636, 0.509, 0.5229], ["Ti", 0.0775, 0.6698, 0.5045], ["Ti", 0.7724, 0.0296, 0.149], ["O", 0.3188, 0.7398, 0.7974], ["O", 0.057, 0.8974, 0.8937], ["O", 0.9619, 0.3656, 0.7273], ["Ti", 0.4352, 0.6042, 0.3729], ["O", 0.9171, 0.7025, 0.1799], ["O", 0.1103, 0.3572, 0.9277], ["O", 0.3278, 0.2508, 0.3099], ["O", 0.5664, 0.9408, 0.7553], ["O", 0.8028, 0.846, 0.3561], ["Hf", 0.0127, 0.5202, 0.8317], ["O", 0.1903, 0.8016, 0.5462], ["Hf", 0.1594, 0.9629, 0.0456], ["Ti", 0.8862, 0.2637, 0.3777], ["O", 0.8709, 0.9176, 0.6312], ["N", 0.6769, 0.2707, 0.5709], ["N", 0.8225, 0.8417, 0.8432], ["Ti", 0.7144, 0.3327, 0.1685], ["O", 0.2314, 0.7832, 0.0593], ["N", 0.6032, 0.6974, 0.3258], ["Hf", 0.618, 0.6034, 0.1566], ["O", 0.2423, 0.0418, 0.4238], ["O", 0.9003, 0.4314, 0.9831], ["O", 0.3085, 0.0121, 0.9429], ["O", 0.3912, 0.3939, 0.5185], ["O", 0.2578, 0.5643, 0.9988], ["Hf", 0.263, 0.8568, 0.3646], ["Ti", 0.9205, 0.9973, 0.7902], ["Ti", 0.8398, 0.9813, 0.4622], ["Ti", 0.7243, 0.6602, 0.4539], ["O", 0.7739, 0.5129, 0.2128], ["N", 0.4337, 0.464, 0.7951], ["O", 0.6932, 0.351, 0.8146], ["O", 0.0076, 0.9377, 0.4304], ["N", 0.4422, 0.8658, 0.4576], ["N", 0.0838, 0.0397, 0.7016], ["O", 0.8951, 0.6695, 0.5143], ["O", 0.3519, 0.3407, 0.049], ["O", 0.6353, 0.4321, 0.0404], ["Ti", 0.8686, 0.7348, 0.6911], ["Hf", 0.7957, 0.4046, 0.638], ["Hf", 0.2055, 0.6189, 0.1864], ["Ti", 0.9259, 0.5333, 0.1237], ["N", 0.5275, 0.4626, 0.2797], ["O", 0.9035, 0.144, 0.5181], ["O", 0.6636, 0.0124, 0.4871], ["O", 0.9768, 0.1472, 0.887], ["N", 0.0343, 0.6995, 0.7136], ["O", 0.6063, 0.9665, 0.2213], ["Hf", 0.213, 0.3619, 0.4267], ["Hf", 0.1687, 0.8537, 0.7329], ["N", 0.9137, 0.9295, 0.1086], ["O", 0.1645, 0.5237, 0.516], ["Hf", 0.4864, 0.0264, 0.0764], ["O", 0.8343, 0.0878, 0.3007], ["Ti", 0.6403, 0.1127, 0.6269], ["Ti", 0.6404, 0.8456, 0.8862], ["O", 0.8188, 0.5696, 0.7563], ["O", 0.9902, 0.6442, 0.9763], ["O", 0.5502, 0.2186, 0.1621], ["O", 0.485, 0.8481, 0.9949]]}, "structure_after_r2scan": {"lattice_angstrom": [[10.725, -0.069, 0.163], [-0.069, 10.681, 0.199], [0.163, 0.199, 10.596]], "sites_fractional": [["Hf", 0.4615, 0.8151, 0.648], ["Hf", 0.979, 0.2528, 0.0469], ["O", 0.2898, 0.4806, 0.2857], ["O", 0.7703, 0.1021, 0.7634], ["O", 0.533, 0.1705, 0.9076], ["O", 0.712, 0.7078, 0.0237], ["N", 0.7788, 0.1989, 0.052], ["Ti", 0.9678, 0.8324, 0.2736], ["O", 0.4051, 0.6423, 0.5651], ["Ti", 0.7013, 0.2029, 0.8897], ["Hf", 0.6129, 0.5201, 0.8626], ["O", 0.1452, 0.2658, 0.5622], ["Ti", 0.3527, 0.493, 0.6457], ["Ti", 0.3951, 0.7245, 0.9487], ["Hf", 0.4132, 0.1009, 0.7697], ["Hf", 0.1051, 0.2554, 0.753], ["O", 0.0707, 0.477, 0.2258], ["O", 0.6392, 0.7786, 0.5591], ["O", 0.053, 0.2095, 0.3461], ["N", 0.3478, 0.7057, 0.2789], ["O", 0.5234, 0.1858, 0.6298], ["Hf", 0.0783, 0.0945, 0.5073], ["Ti", 0.2131, 0.1123, 0.2544], ["O", 0.473, 0.5943, 0.0272], ["Ti", 0.5897, 0.3703, 0.4673], ["O", 0.1166, 0.132, 0.1002], ["N", 0.3331, 0.015, 0.1873], ["Ti", 0.5825, 0.8831, 0.382], ["O", 0.1267, 0.9149, 0.2222], ["O", 0.6885, 0.2886, 0.335], ["O", 0.2074, 0.4603, 0.7471], ["O", 0.2889, 0.2359, 0.7927], ["O", 0.5542, 0.7109, 0.8164], ["O", 0.3288, 0.9629, 0.6787], ["Ti", 0.3058, 0.4003, 0.9027], ["O", 0.9421, 0.3939, 0.4575], ["Ti", 0.4129, 0.3392, 0.212], ["Ti", 0.8788, 0.7718, 0.0217], ["O", 0.8897, 0.3239, 0.2079], ["O", 0.6737, 0.9985, 0.9881], ["N", 0.0975, 0.7071, 0.3346], ["N", 0.6621, 0.5125, 0.5206], ["Ti", 0.0746, 0.6627, 0.507], ["Ti", 0.7679, 0.0283, 0.1531], ["O", 0.3176, 0.7518, 0.7883], ["O", 0.0744, 0.9101, 0.8983], ["O", 0.975, 0.4002, 0.734], ["Ti", 0.4261, 0.5899, 0.3806], ["O", 0.8963, 0.6867, 0.2032], ["O", 0.121, 0.3371, 0.9304], ["O", 0.2888, 0.2564, 0.312], ["O", 0.5596, 0.9463, 0.757], ["O", 0.799, 0.8306, 0.3675], ["Hf", 0.0604, 0.5269, 0.8704], ["O", 0.1823, 0.7992, 0.5473], ["Hf", 0.1909, 0.9568, 0.0414], ["Ti", 0.8568, 0.2548, 0.389], ["O", 0.8769, 0.8935, 0.6328], ["N", 0.7374, 0.2872, 0.5482], ["N", 0.829, 0.8426, 0.8561], ["Ti", 0.7009, 0.3268, 0.1615], ["O", 0.2555, 0.7744, 0.048], ["N", 0.5925, 0.6962, 0.3299], ["Hf", 0.6102, 0.6033, 0.1617], ["O", 0.2283, 0.0353, 0.4182], ["O", 0.9254, 0.4366, 0.9957], ["O", 0.3408, 0.0213, 0.9395], ["O", 0.4151, 0.4066, 0.5117], ["O", 0.2269, 0.5467, 0.975], ["Hf", 0.2581, 0.8529, 0.365], ["Ti", 0.9343, 0.006, 0.8023], ["Ti", 0.8368, 0.9565, 0.4766], ["Ti", 0.7151, 0.6695, 0.457], ["O", 0.7582, 0.5013, 0.2115], ["N", 0.4447, 0.4624, 0.7923], ["O", 0.707, 0.3558, 0.7968], ["O", 0.0014, 0.9359, 0.4184], ["N", 0.4341, 0.8798, 0.4568], ["N", 0.0748, 0.0442, 0.6974], ["O", 0.8899, 0.6382, 0.5394], ["O", 0.3537, 0.3417, 0.0539], ["O", 0.6406, 0.4327, 0.0298], ["Ti", 0.8742, 0.7285, 0.7135], ["Hf", 0.8271, 0.4399, 0.6248], ["Hf", 0.2081, 0.6194, 0.1792], ["Ti", 0.9229, 0.5189, 0.1515], ["N", 0.5238, 0.4566, 0.2839], ["O", 0.8876, 0.1226, 0.5227], ["O", 0.6667, 0.015, 0.4868], ["O", 0.968, 0.1597, 0.8794], ["N", 0.0383, 0.6927, 0.7393], ["O", 0.605, 0.9712, 0.2203], ["Hf", 0.1417, 0.3779, 0.3921], ["Hf", 0.1689, 0.8552, 0.7315], ["N", 0.8986, 0.9149, 0.1163], ["O", 0.1687, 0.5261, 0.5107], ["Hf", 0.4899, 0.0453, 0.073], ["O", 0.829, 0.0887, 0.2943], ["Ti", 0.6809, 0.1328, 0.6116], ["Ti", 0.6447, 0.8574, 0.889], ["O", 0.7774, 0.5843, 0.762], ["O", 0.0061, 0.6485, 0.0131], ["O", 0.5353, 0.2206, 0.1646], ["O", 0.4956, 0.8487, 0.0079]]}, "run_times": ["r²SCAN and HSE06 on the channel's crystal in our DFT code (8 atoms): 8 s on 16 vCPUs (Intel Xeon).", "melt, quench and vibrations of the glass with PET-MAD, 6 runs (104 atoms): 2,111 to 2,262 s each on 4 vCPUs (AMD EPYC).", "r²SCAN relaxation of the glass in our DFT code, 6 runs (104 atoms): 177 to 877 s each on 16 vCPUs (AMD EPYC, Intel Xeon).", "levels of the glass in our DFT code, once with HSE06 and twice with dielectric-dependent PBE0, 6 runs (104 atoms): 385 to 1,168 s each on 16 vCPUs (AMD EPYC, Intel Xeon).", "melt and quench of the insulator on the channel with PET-MAD, 10 runs (278 atoms): 1,359 to 2,768 s each on 16 vCPUs (AMD EPYC).", "r²SCAN relaxation of the stack in our DFT code, 10 runs (374 atoms): 246 to 923 s each on 16 vCPUs (AMD EPYC, Intel Xeon)."]}